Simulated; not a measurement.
{"formula": "SiC", "crystal": "4H-SiC", "space_group": "P6_3mc", "property": "how much a point defect lowers the lattice thermal conductivity", "of": {"defect": "Be on C's site", "site": "2a (0, 0, 0.1874)", "charge": 4, "unpaired_electrons": 0, "guest's_distance_from_that_site_in_r²SCAN_Å": 1.87, "masses_amu": {"Be": 9.0, "C": 12.0}, "1e20_per_cm3_as_percent_of_the_atoms": 0.1}, "series": ["Defects on C's site in 4H-SiC, at a charge of +4, as scatterers of heat", "Be on C's site in 4H-SiC, at each charge, as a scatterer of heat", "Be on C's site in different crystals, at a charge of +4, as a scatterer of heat"], "method": {"programs": "VASP 6.6.1 for the forces, phono3py 4.13 for three-phonon scattering and the Boltzmann equation, FourPhonon 1.3 for four-phonon scattering, and our own scripts for the sum over the three lowest branches, isotope scattering (by Tamura's formula), relaxations, force constants and T-matrix", "steps": ["The defect's spin and starting structure were taken from a separate search of ours in VASP, among several structures. By that search's energies in r²SCAN, set against HSE06's band edges, this is its stable charge for Fermi levels from 0 to 0.75 eV above the valence-band top, in a gap of 3.14 eV.", "It was relaxed in r²SCAN in supercells of 72 and 256 sites, and from r²SCAN's structure in HSE06 and in PBEsol in 72, each at that method's own lattice constants, in a uniform background charge. Since one k-point can distort a defect in the small supercell, r²SCAN relaxed it there with 3 symmetric ones, and the force that one alone then leaves was taken out of the other two methods' relaxations. Its distances and stretching constants are given for the large supercell in r²SCAN, and for the small one in the other two.", "In each of those, force constants were calculated for the guest and its first neighbours, and for any far-moved or spin-bearing atoms and their neighbours, by moves of ±0.02 Å, with symmetry used for equivalent atoms. In r²SCAN's small supercell that was done for the nearest 21 atoms, out to about the second neighbours, and every method takes the outer ones' part from there. HSE06 and PBEsol take the change from the small supercell to the large one from r²SCAN. Further out, to about 8 Å, the change in the force constants comes from the defect's strain and the pure crystal's third-order constants.", "Each phonon's rate of scattering is the T-matrix's, which holds to all orders for one defect in an endless crystal (after Mingo and others, 2010). It's averaged over the defect's orientations, multiplied by the concentration, and added to the phonon's other rates. A rate that is given for a frequency is a weighted mean over the phonons within about 12% of it, each scaled to it as the fourth power (or within about 20% and as the square, for the pure crystal's). So near a sharp resonance it can be far from the rate at that very frequency. Mass and bonds interfere, so their separate parts don't add up to the whole. A resonance here is a frequency at which one scattering channel's phase shift rises through an odd multiple of π/2, where that channel scatters as strongly as it can. It may be sharp or very broad, and is counted only if the shift goes on by at least 0.1π before it falls back. The shifts are found with the crystal's spectrum smoothed over about 0.2% of its highest frequency, so a resonance that needs a sharper feature of that spectrum, such as a flat band's edge, isn't counted. In 200 tests on coarser grids of frequencies and wavevectors, 96% gave the same result within 3%. In the others the lowest resonance moved by up to 60%, or was found on only one grid.", "The pure crystal was relaxed in each method, at 0 K and with no thermal expansion. HSE06's was relaxed in r²SCAN with the hybrid's change in the forces and stress added, as found in a supercell of 72 atoms.", "Its harmonic force constants come from moving each atom by ±0.02 Å, in r²SCAN in a supercell of 256 atoms. HSE06's and PBEsol's are those, plus the method's own difference from r²SCAN in 72 atoms. Each supercell has one k-point, away from Γ, and a cutoff of 420 eV. The dipoles' long-range part has VASP's Born charges in PBEsol, and the electronic permittivity in r²SCAN from our DFT code. It's multiplied by 1.02 in HSE06 and 0.92 in PBEsol, as fitted to their distant force constants.", "Its third- and fourth-order constants were fitted to the forces in small, randomly shaken supercells, in r²SCAN and in PBEsol. HSE06 has no fit of its own. It takes r²SCAN's, with the third order multiplied by 1.03, the ratio of the two methods' cubic forces in one shaken supercell.", "The conductivity is the lattice's alone, with three-phonon, four-phonon and natural isotope scattering, and is a mean over directions unless one is named. Relaxation times were summed over a mesh of 3,703 wavevectors, except in the three lowest branches, which our own script summed over 6,000 distinct ones that crowd towards Γ. There the three- and four-phonon rates are interpolated, with the three-phonon ones near Γ calculated on meshes two and four times as fine. For longer waves than were calculated, both are taken to fall as the square of the frequency. What the full solution of the Boltzmann equation adds to the relaxation times' result was taken from a mesh of 1,125 wavevectors, and the tunnelling between branches was added."], "known_error": "This method missed our pass mark against measurements at 300 K. For 11 impurities that give few free carriers, r²SCAN's added thermal resistivity is typically off by a factor of 1.6, either way, where the mark was 1.5. The worst three are off by 2.5 to 3, and the conductivity itself typically by 22%. Of 21 pairs of their samples that differ clearly, 15 are in the right order. A twelfth impurity gave no result. It's much worse for dopants that give free carriers. For five in Si, 3C-SiC and GaN, the measured added resistivity is typically four times r²SCAN's, and can be far more, probably because the carriers' own scattering is left out. So these values aren't those of a crystal with that many free carriers. The change in the force constants is cut off beyond the nearest atoms, in every method alike. Against r²SCAN's own forces for a frozen sound wave, on ten dopants, that put the bonds' part of the scattering off by about 10% in the middle of the acoustic band, and by a typical factor of 1.5 (2.7 at worst) at the lowest frequencies tested, either way. Against published calculations of 12 defects, r²SCAN's added resistivity is within 40% for nine. For three shallow dopants it's about two to four times smaller than theirs, which we haven't explained."}, "results": {"r²SCAN": {"mean_conductivity_at_300_K_without_free_carriers_W_per_m_K": {"pure": 412, "1e17 per cm³": 411, "1e18 per cm³": 398, "1e19 per cm³": 325, "1e20 per cm³": 178, "1e21 per cm³": 74.7}, "defects_per_cm3_that_lower_it_by": {"a tenth": 3.5e+18, "half": 6.4e+19}, "with_1e20_defects_per_cm3": {"fall_at_300_K_percent": 57, "added_thermal_resistivity_at_300_K_m_K_per_kW": 3.2, "conductivity_at_300_K_with_part_of_the_scattering_W_per_m_K": {"the change of mass alone": 410, "the change of the bonds alone": 177}, "other_conductivities_W_per_m_K": {"across c, at 300 K": {"pure": 438, "with_defects": 181}, "along c, at 300 K": {"pure": 361, "with_defects": 173}, "at 200 K": {"pure": 898, "with_defects": 318}, "at 400 K": {"pure": 260, "with_defects": 128}, "at 600 K": {"pure": 150, "with_defects": 87.1}, "with boundaries that limit free paths to 20 nm, at 300 K": {"pure": 32.1, "with_defects": 22.7}, "with boundaries that limit free paths to 100 nm, at 300 K": {"pure": 93.8, "with_defects": 45.2}, "with boundaries that limit free paths to 1000 nm, at 300 K": {"pure": 233, "with_defects": 82.2}}, "below_which_half_of_the_heat_is_carried_by_relaxation_times_at_300_K": {"frequency_THz": {"pure": 5.1}, "free_path_nm": {"pure": 700}}, "mean_scattering_rates_of_phonons_at_300_K_per_ns": {"2 THz": {"by_the_defects": 0.28, "by_their_mass_alone": 0.00079, "by_their_bonds_alone": 0.28, "in_the_pure_crystal": 1.9}, "3 THz": {"by_the_defects": 2.0, "by_their_mass_alone": 0.004, "by_their_bonds_alone": 2.0, "in_the_pure_crystal": 6.6}, "4 THz": {"by_the_defects": 18, "by_their_mass_alone": 0.013, "by_their_bonds_alone": 19, "in_the_pure_crystal": 6.6}, "6 THz": {"by_the_defects": 190, "by_their_mass_alone": 0.07, "by_their_bonds_alone": 200, "in_the_pure_crystal": 22}, "8 THz": {"by_the_defects": 130, "by_their_mass_alone": 0.27, "by_their_bonds_alone": 130, "in_the_pure_crystal": 30}, "12 THz": {"by_the_defects": 160, "by_their_mass_alone": 0.49, "by_their_bonds_alone": 180, "in_the_pure_crystal": 100}}}, "lowest_resonance": {"frequency_THz": 4.6}, "the_guest's_neighbours": [{"to": "3 C", "distance_Å": 1.83, "stretching_constant_eV_per_Å2": 4.6}, {"to": "3 Si", "distance_Å": 2.32, "stretching_constant_eV_per_Å2": 4.8}, {"to": "2 Si", "distance_Å": 2.32, "stretching_constant_eV_per_Å2": 3.7}, {"to": "1 Si", "distance_Å": 2.4, "stretching_constant_eV_per_Å2": 2.6}, {"to": "1 Si", "distance_Å": 4.0, "stretching_constant_eV_per_Å2": 1.1}], "C's_neighbours_in_the_pure_crystal": [{"to": "4 Si", "distance_Å": 1.89, "stretching_constant_eV_per_Å2": 10.1}], "principal_stiffnesses_against_moving_that_atom_alone_eV_per_Å2": {"Be": [8.6, 12.6, 12.9], "C in the pure crystal": [25.3, 25.3, 25.5]}}, "HSE06": {"mean_conductivity_at_300_K_without_free_carriers_W_per_m_K": {"pure": 454, "1e17 per cm³": 452, "1e18 per cm³": 435, "1e19 per cm³": 349, "1e20 per cm³": 187, "1e21 per cm³": 78.3}, "defects_per_cm3_that_lower_it_by": {"a tenth": 3e+18, "half": 5.5e+19}, "with_1e20_defects_per_cm3": {"fall_at_300_K_percent": 59, "added_thermal_resistivity_at_300_K_m_K_per_kW": 3.1, "conductivity_at_300_K_with_part_of_the_scattering_W_per_m_K": {"the change of mass alone": 451, "the change of the bonds alone": 186}, "other_conductivities_W_per_m_K": {"across c, at 300 K": {"pure": 482, "with_defects": 190}, "along c, at 300 K": {"pure": 396, "with_defects": 182}, "at 200 K": {"pure": 973, "with_defects": 329}, "at 400 K": {"pure": 287, "with_defects": 135}, "at 600 K": {"pure": 165, "with_defects": 92.5}, "with boundaries that limit free paths to 20 nm, at 300 K": {"pure": 33.0, "with_defects": 23.4}, "with boundaries that limit free paths to 100 nm, at 300 K": {"pure": 98.2, "with_defects": 46.9}, "with boundaries that limit free paths to 1000 nm, at 300 K": {"pure": 251, "with_defects": 84.8}}, "below_which_half_of_the_heat_is_carried_by_relaxation_times_at_300_K": {"frequency_THz": {"pure": 5.1}, "free_path_nm": {"pure": 820}}, "mean_scattering_rates_of_phonons_at_300_K_per_ns": {"2 THz": {"by_the_defects": 0.27, "by_their_mass_alone": 0.00079, "by_their_bonds_alone": 0.28, "in_the_pure_crystal": 1.8}, "3 THz": {"by_the_defects": 2.0, "by_their_mass_alone": 0.004, "by_their_bonds_alone": 2.0, "in_the_pure_crystal": 6.0}, "4 THz": {"by_the_defects": 41, "by_their_mass_alone": 0.013, "by_their_bonds_alone": 42, "in_the_pure_crystal": 5.9}, "6 THz": {"by_the_defects": 210, "by_their_mass_alone": 0.071, "by_their_bonds_alone": 210, "in_the_pure_crystal": 20}, "8 THz": {"by_the_defects": 130, "by_their_mass_alone": 0.28, "by_their_bonds_alone": 130, "in_the_pure_crystal": 30}, "12 THz": {"by_the_defects": 150, "by_their_mass_alone": 0.51, "by_their_bonds_alone": 170, "in_the_pure_crystal": 91}}}, "lowest_resonance": {"frequency_THz": 4.4}, "the_guest's_neighbours": [{"to": "3 C", "distance_Å": 1.81, "stretching_constant_eV_per_Å2": 5.2}, {"to": "3 Si", "distance_Å": 2.3, "stretching_constant_eV_per_Å2": 5.1}, {"to": "2 Si", "distance_Å": 2.32, "stretching_constant_eV_per_Å2": 4.0}, {"to": "1 Si", "distance_Å": 2.41, "stretching_constant_eV_per_Å2": 2.8}, {"to": "1 Si", "distance_Å": 4.01, "stretching_constant_eV_per_Å2": 1.2}], "C's_neighbours_in_the_pure_crystal": [{"to": "4 Si", "distance_Å": 1.88, "stretching_constant_eV_per_Å2": 10.6}], "principal_stiffnesses_against_moving_that_atom_alone_eV_per_Å2": {"Be": [9.0, 13.3, 13.5], "C in the pure crystal": [26.1, 26.1, 26.2]}}, "PBEsol": {"mean_conductivity_at_300_K_without_free_carriers_W_per_m_K": {"pure": 415, "1e17 per cm³": 413, "1e18 per cm³": 398, "1e19 per cm³": 318, "1e20 per cm³": 170, "1e21 per cm³": 70.2}, "defects_per_cm3_that_lower_it_by": {"a tenth": 2.9e+18, "half": 5.4e+19}, "with_1e20_defects_per_cm3": {"fall_at_300_K_percent": 59, "added_thermal_resistivity_at_300_K_m_K_per_kW": 3.5, "conductivity_at_300_K_with_part_of_the_scattering_W_per_m_K": {"the change of mass alone": 412, "the change of the bonds alone": 169}, "other_conductivities_W_per_m_K": {"across c, at 300 K": {"pure": 440, "with_defects": 172}, "along c, at 300 K": {"pure": 363, "with_defects": 165}, "at 200 K": {"pure": 888, "with_defects": 294}, "at 400 K": {"pure": 262, "with_defects": 123}, "at 600 K": {"pure": 151, "with_defects": 84.4}, "with boundaries that limit free paths to 20 nm, at 300 K": {"pure": 31.6, "with_defects": 22.4}, "with boundaries that limit free paths to 100 nm, at 300 K": {"pure": 92.0, "with_defects": 44.3}, "with boundaries that limit free paths to 1000 nm, at 300 K": {"pure": 230, "with_defects": 79.5}}, "below_which_half_of_the_heat_is_carried_by_relaxation_times_at_300_K": {"frequency_THz": {"pure": 4.9}, "free_path_nm": {"pure": 850}}, "mean_scattering_rates_of_phonons_at_300_K_per_ns": {"2 THz": {"by_the_defects": 0.35, "by_their_mass_alone": 0.00091, "by_their_bonds_alone": 0.35, "in_the_pure_crystal": 2.2}, "3 THz": {"by_the_defects": 2.6, "by_their_mass_alone": 0.0046, "by_their_bonds_alone": 2.7, "in_the_pure_crystal": 6.0}, "4 THz": {"by_the_defects": 61, "by_their_mass_alone": 0.015, "by_their_bonds_alone": 63, "in_the_pure_crystal": 5.8}, "6 THz": {"by_the_defects": 200, "by_their_mass_alone": 0.084, "by_their_bonds_alone": 210, "in_the_pure_crystal": 23}, "8 THz": {"by_the_defects": 120, "by_their_mass_alone": 0.35, "by_their_bonds_alone": 120, "in_the_pure_crystal": 35}, "12 THz": {"by_the_defects": 160, "by_their_mass_alone": 0.45, "by_their_bonds_alone": 170, "in_the_pure_crystal": 100}}}, "lowest_resonance": {"frequency_THz": 4.4}, "the_guest's_neighbours": [{"to": "3 C", "distance_Å": 1.82, "stretching_constant_eV_per_Å2": 5.0}, {"to": "3 Si", "distance_Å": 2.31, "stretching_constant_eV_per_Å2": 4.8}, {"to": "2 Si", "distance_Å": 2.33, "stretching_constant_eV_per_Å2": 3.7}, {"to": "1 Si", "distance_Å": 2.4, "stretching_constant_eV_per_Å2": 2.7}, {"to": "1 Si", "distance_Å": 4.0, "stretching_constant_eV_per_Å2": 1.0}], "C's_neighbours_in_the_pure_crystal": [{"to": "4 Si", "distance_Å": 1.89, "stretching_constant_eV_per_Å2": 10.2}], "principal_stiffnesses_against_moving_that_atom_alone_eV_per_Å2": {"Be": [8.4, 12.7, 12.8], "C in the pure crystal": [24.3, 24.3, 24.3]}}}, "agreement": "At 300 K, 1e20 of these defects per cm³ lower the mean conductivity by 57% in r²SCAN, 59% in HSE06 and 59% in PBEsol. So the methods agree closely on the added resistivity, whose largest value is 1.11 times the smallest. Beside that of the C that it replaces, the guest's mean stiffness is 55% lower in r²SCAN, 54% lower in HSE06 and 53% lower in PBEsol. In every method the change of the bonds alone scatters more than that of mass. The lowest resonance is at 4.6 THz in r²SCAN, 4.4 THz in HSE06 and 4.4 THz in PBEsol.", "structure": {"host": {"cell_in_Å": {"r²SCAN": {"a": 3.076, "c": 10.071}, "HSE06": {"a": 3.069, "c": 10.048}, "PBEsol": {"a": 3.079, "c": 10.08}}, "sites_in_r²SCAN": [["Si", "2a", 0.0, 0.0, 0.0], ["Si", "2b", 0.3333, 0.6667, 0.25], ["C", "2a", 0.0, 0.0, 0.1874], ["C", "2b", 0.3333, 0.6667, 0.4381]], "starting_structure": "a calculated one from the Alexandria database"}, "the_guest's_place_in_r²SCAN_as_fractions_of_the_cell": [0.66, 0.33, 0.126], "nearby_atoms_in_r²SCAN_in_Å_from_the_guest_with_x_along_a_and_y_in_the_plane_of_a_and_b": [["Be", 0.0, 0.0, 0.0], ["C", 0.02, 0.01, -1.82], ["C", 1.51, -0.84, 0.59], ["C", 0.02, 1.73, 0.59], ["Si", -1.57, 1.05, 1.35], ["Si", 0.13, -1.88, 1.35], ["Si", 1.64, -0.93, -1.35], ["Si", 1.64, 0.95, 1.33], ["Si", 0.02, 1.89, -1.35], ["Si", -1.57, -0.91, -1.57]]}, "notes": {"on all the methods": ["These values are for this defect alone, spread at random, with no clusters or precipitates. The higher concentrations may be far more than the crystal can dissolve.", "A charged defect comes with free carriers or with other defects that balance its charge, and their own scattering is left out, as is any heat that carriers conduct. For a shallow dopant, the free carriers can scatter more than the dopant does.", "The charge's pull on the ions is included only within the supercell. In 16 tests in r²SCAN, carrying it on to 11 Å by Coulomb's law typically raised the added resistivity by about 10% (from −4 to +21%), so it's probably a little low here, unless other charges screen that pull. The rates at the lowest frequencies typically rose by half, and at most nearly threefold, while some others fell. In 56 more tests it moved the lowest resonance by over 10% in about a tenth, and at most by a factor of two.", "In r²SCAN the guest has moved 1.9 Å off the site of the C that it replaces, so it isn't a plain substitution, and is more like an interstitial beside a vacancy.", "Spin–orbit coupling is left out.", "In r²SCAN, the added resistivity at 1e20 per cm³ changes by 2.6% without the finest mesh of wavevectors, by relaxation times, and by 4% if the second neighbours' own force constants come from the strain alone.", "In the small supercell, one k-point leaves a force of up to 0.22 eV/Å in r²SCAN on the structure that was relaxed with several. So the defect feels its periodic images strongly there, and the other methods' differences from r²SCAN are less sure.", "The pure crystal's own force constants and scattering rates were calculated once beforehand, in 392 core-hours, which the runs below leave out.", "VASP prints its BRMIX warning once in a charged cell's first, rough run, since that starts from neutral atoms' density. That one is harmless."]}, "run_times": ["r²SCAN relaxation in VASP, 2 runs (72 to 256 atoms): 400 to 1,551 s each on 32 vCPUs (AMD EPYC).", "r²SCAN relaxation in VASP (72 atoms): 74 s on 16 vCPUs (AMD EPYC).", "r²SCAN force constants in VASP, 2 runs (72 atoms): 342 to 1,960 s each on 16 vCPUs (AMD EPYC, Intel Xeon).", "the change in the force constants, and the supercell's stability, 8 runs: 1 to 3 s each on 4 vCPUs (AMD EPYC).", "r²SCAN force constants in VASP, 6 runs (256 atoms): 1,119 to 3,046 s each on 32 vCPUs (AMD EPYC, Intel Xeon).", "the T-matrix, and the Boltzmann equation in phono3py, 3 runs: 322 to 407 s each on 16 vCPUs (AMD EPYC).", "the scattering's phase shifts, for any resonances, 3 runs: 80 to 98 s each on 16 vCPUs (AMD EPYC).", "HSE06 relaxation in VASP (72 atoms): 257 s on 16 vCPUs (Intel Xeon).", "HSE06 force constants in VASP, 2 runs (72 atoms): 583 to 1,803 s each on 16 vCPUs (AMD EPYC).", "PBEsol relaxation in VASP (72 atoms): 285 s on 16 vCPUs (AMD EPYC).", "PBEsol force constants in VASP (72 atoms): 504 s on 16 vCPUs (AMD EPYC)."]}